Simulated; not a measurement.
{"formula": "Bi3NbO7", "space_group": "P-1", "property": "Seebeck coefficient against doping and temperature", "of": {"carriers": "electrons"}, "method": {"name": "Boltzmann equation at a constant relaxation time, on HSE06's bands with spin–orbit coupling, as our own script fitted them to its levels and r²SCAN's", "program": "The DFT code and BoltzTraP2 26.3.1", "known_error": "In our only tests with gaps over 1 eV in r²SCAN, on three oxides and TiCoSb, whose gaps reach 2.2 eV, it fell short of all 14 measured coefficients, typically by a third."}, "notes": ["BoltzTraP2 interpolated the bands from 397 k-points that symmetry leaves distinct, and misses further points near the edges by about 2 meV.", "Each mass is that of one parabolic band with as many electrons and the same conductivity or Seebeck coefficient.", "The values without an axis are for grains of all orientations side by side. In so low a symmetry the axes are the conductivity's principal ones, which are found anew at each doping and temperature.", "While one sign of carrier conducts, the coefficient depends on how the relaxation time changes with energy, and not on its length. The second set of values has scattering in proportion to the density of states, which in doped crystals missed measurements by more, nearly always falling short, and sometimes had the wrong sign.", "The highest power factor is sought among the dopings of 10¹⁷ to 10²¹ per cm³ that give the coefficient the carriers' own sign, and leave the Fermi level within 0.5 eV of the gap.", "Doping only moves the Fermi level in the static crystal's bands, which is crude at 10²¹ per cm³. Phonon drag and polarons are left out, and whether the crystal can be so doped or so heated isn't calculated.", "The remaining notes are on the crystal's structure and ground state.", "With spin–orbit coupling a gap in r²SCAN is usually too narrow, so it needn't be nearer the real one than the gap without."], "values": {"net_doping_per_cm3": [1e+18, 1e+19, 1e+20, 1e+21], "seebeck_coefficient_microvolt_per_K": {"300 K": [-664, -466, -271, -94], "600 K": [-726, -527, -329, -130], "900 K": [-752, -554, -355, -153]}, "seebeck_coefficient_with_scattering_by_density_of_states_microvolt_per_K": {"300 K": [-583, -386, -201, -59], "600 K": [-685, -487, -291, -109], "900 K": [-730, -532, -335, -143]}, "seebeck_coefficient_by_axis_microvolt_per_K": {"best conducting": {"300 K": [-663, -465, -270, -90], "600 K": [-723, -525, -326, -130], "900 K": [-751, -553, -354, -154]}, "second": {"300 K": [-672, -474, -281, -101], "600 K": [-730, -531, -333, -127], "900 K": [-750, -551, -352, -147]}, "third": {"300 K": [-652, -454, -260, -91], "600 K": [-725, -526, -329, -134], "900 K": [-758, -559, -361, -162]}}, "conductivity_over_relaxation_time_1e18_per_ohm_m_s": {"300 K": [0.015, 0.15, 1.4, 11], "600 K": [0.01, 0.1, 0.99, 8.3], "900 K": [0.0076, 0.076, 0.75, 6.4]}, "conductivity_over_relaxation_time_by_axis_1e18_per_ohm_m_s": {"best conducting": {"300 K": [0.021, 0.21, 2.1, 16], "600 K": [0.014, 0.14, 1.4, 12], "900 K": [0.011, 0.11, 1.1, 9.1]}, "second": {"300 K": [0.014, 0.13, 1.3, 11], "600 K": [0.01, 0.1, 0.98, 8.3], "900 K": [0.0075, 0.075, 0.74, 6.3]}, "third": {"300 K": [0.0091, 0.091, 0.87, 6.3], "600 K": [0.006, 0.06, 0.59, 4.8], "900 K": [0.0045, 0.045, 0.45, 3.9]}}, "fermi_level_above_the_conduction_band_bottom_eV": {"300 K": [-0.13, -0.07, -0.01, 0.08], "600 K": [-0.33, -0.21, -0.09, 0.05], "900 K": [-0.55, -0.37, -0.19, 0.01]}, "conductivity_mass_in_electron_masses": {"300 K": [1.9, 1.9, 2.0, 2.5], "600 K": [2.8, 2.8, 2.8, 3.4], "900 K": [3.7, 3.7, 3.8, 4.4]}, "seebeck_mass_in_electron_masses": {"300 K": [3.7, 3.7, 3.8, 3.3], "600 K": [3.0, 3.0, 3.0, 2.5], "900 K": [2.5, 2.5, 2.4, 2.1]}, "highest_power_factor_over_relaxation_time_1e10_W_per_m_K2_s": {"300 K": 14, "600 K": 17, "900 K": 16}, "doping_at_that_power_factor_per_cm3": {"300 K": 4e+20, "600 K": 5e+20, "900 K": 6e+20}, "seebeck_coefficient_at_that_power_factor_microvolt_per_K": {"300 K": -168, "600 K": -194, "900 K": -198}, "gap_of_these_bands_eV": 3.23}, "structure": {"cell": {"a": 6.657, "b": 6.966, "c": 7.64, "alpha": 73.15, "beta": 88.9, "gamma": 75.6}, "sites": [["Bi", "2i", 0.2599, 0.4884, 0.3805], ["Bi", "2i", 0.2657, 0.5389, 0.8719], ["Bi", "2i", 0.4841, 0.0148, 0.7569], ["Nb", "1a", 0, 0, 0], ["Nb", "1b", 0, 0, 0.5], ["O", "2i", 0.0924, 0.9295, 0.7684], ["O", "2i", 0.1036, 0.6978, 0.1264], ["O", "2i", 0.0972, 0.697, 0.5278], ["O", "2i", 0.2752, 0.0392, 0.4337], ["O", "2i", 0.2753, 0.0501, 0.0331], ["O", "2i", 0.4736, 0.3819, 0.689], ["O", "2i", 0.4725, 0.3343, 0.1292]], "relaxed_in": "r²SCAN", "starting_structure": "a guess, made by putting other elements into another crystal's structure, and relaxing or resizing it with learned potentials"}, "ground_state": {"method": "r²SCAN", "program": "dft", "energy_above_hull_meV_per_atom": 0, "magnetic_order": "none"}, "notes_on_the_results": {"notes": ["The bands are r²SCAN's, corrected by a fit to HSE06's own levels at 37 k-points. Near the edges the fit misses a point that is left out of it by about 4 meV, on average.", "The bands have a gap of 3.23 eV, against a gap of 2.52 eV in r²SCAN with spin–orbit coupling.", "Within 0.3 eV of their bottom, the conduction bands have minima at a point near k = (0.27, 0.08, −0.44) (2 valleys), at the zone-boundary point k = (0.5, 0, 0) (one valley, 0.04 eV higher), at the zone-boundary point k = (0, 0.5, 0) (one valley, 0.07 eV higher) and at a point near k = (0.33, 0.5, −0.31) (2 valleys, 0.26 eV higher). Here k is in the reciprocal axes of the conventional cell. Valleys with a barrier of under 15 meV between them count as one.", "The remaining notes are on the crystal's structure and ground state.", "Without spin–orbit coupling, a wide gap in r²SCAN of an oxide of Bi is typically within about 10% of the measured edge of absorption."]}, "run_times": {"this_property": ["r²SCAN+SOC single point with band energies, 9 runs (22 atoms, 36 k-points): from 25 s (bands at 7 k-points) to 79 s (bands at 75 k-points) on 16 vCPUs (AMD EPYC), summing to 7.3 min.", "Gaussian-process model of a hybrid's correction to the bands, 3 runs: 2 to 3 s each on 4 vCPUs (AMD EPYC), summing to 7 s.", "HSE06+SOC single point with band energies, 3 runs (22 atoms, 12 k-points, light settings): from 73 s (bands at 9 k-points) to 97 s (bands at 12 k-points) on 32 vCPUs (AMD EPYC), summing to 4.2 min.", "BoltzTraP2, band interpolation and Boltzmann transport (22 atoms, 12 bands, 397 irreducible k-points): 8 s on 4 vCPUs (AMD EPYC).", "BoltzTraP2, band interpolation and search for valleys (22 atoms, 12 bands, 397 irreducible k-points): 5 s on 4 vCPUs (AMD EPYC).", "Together these used 4.2 vCPU-hours."]}}